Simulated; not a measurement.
{"formula": "KNaTl2O2", "space_group": "Cm", "property": "orbital make-up of the electronic states", "method": {"name": "r²SCAN, with Löwdin's projections of the states", "program": "our DFT code", "known_error": "In our tests on 61 crystals, our DFT code and VASP agreed within 0.05 eV on a centre and 1 point on a share nine times in ten, but another choice of orbitals often changes a share by 10 to 60% of itself, and typically moves a centre by 0.1 eV, or by 0.3 for an early metal's d and 0.7 for a metal's p."}, "notes": ["Our DFT code projects the states on free atoms' orbitals, made orthogonal by Löwdin's method, and our own script averages over energy, so counts and shares are approximate.", "A shell's centre is the mean energy of the middle 80% of its filled states, over all its element's atoms, and its marks are the means around their 10% and 90% points. Its count includes its share of the bonds, so a formally empty shell has one too.", "What a shell has below the lowest energy that is counted, as in the 2s bands of N, O and F, is left out, so its count can be short.", "Energies are from the valence-band top, and states are counted down to −12 eV, or −17 for K 3p and Tl 6s. A shell may have gaps between its marks, so its centre is a mean and needn't be a level. Weight in a distant band can pull a mark far out, and the centre too.", "The shares of the highest filled and the lowest empty state are means over any states that are degenerate with them. Those within 0.3 eV can differ, since a flatter band nearby can outweigh that state.", "The rest of the states lies in shells that aren't named, such as most elements' outer s, or in no orbital, as between the atoms. Most metals' empty p shells aren't projected on, so their neighbours' counts and shares take in part of that weight.", "These states are calculated without spin–orbit coupling, which would split Tl 6p.", "The remaining notes are on the crystal's structure and ground state.", "The gap in r²SCAN is typically 20 to 30% too narrow, by our tests."], "values": {"filled_shells": {"K 3p": {"electrons_per_atom": 5.9, "centre_eV": -13.62, "lower_mark_eV": -13.8, "upper_mark_eV": -13.5}, "Tl 6s": {"electrons_per_atom": 1.5, "centre_eV": -4.49, "lower_mark_eV": -5.7, "upper_mark_eV": -0.6}, "Tl 6p": {"electrons_per_atom": 1.0, "centre_eV": -1.96, "lower_mark_eV": -4.6, "upper_mark_eV": -0.4}, "O 2p": {"electrons_per_atom": 5.0, "centre_eV": -1.96, "lower_mark_eV": -4.6, "upper_mark_eV": -0.7}}, "shares_within_0.3_eV_of_the_valence_band_top_percent": {"O 2p": 53, "Tl 6s": 28, "Tl 6p": 17, "the rest": 2}, "shares_within_0.3_eV_of_the_conduction_band_bottom_percent": {"Tl 6p": 61, "O 2p": 8, "Tl 6s": 3, "the rest": 28}, "shares_of_the_highest_filled_state_percent": {"O 2p": 52, "Tl 6s": 31, "Tl 6p": 15, "the rest": 2}, "shares_of_the_lowest_empty_state_percent": {"Tl 6p": 63, "O 2p": 6, "Tl 6s": 1, "the rest": 30}}, "structure": {"cell": {"a": 12.785, "b": 3.559, "c": 6.045, "beta": 105.98}, "sites": [["K", "2a", 0, 0, 0], ["Na", "2a", 0.2846, 0, 0.716], ["Tl", "2a", 0.4852, 0, 0.4943], ["Tl", "2a", 0.7558, 0, 0.1867], ["O", "2a", 0.3717, 0, 0.1157], ["O", "2a", 0.8657, 0, 0.5704]], "relaxed_in": "r²SCAN", "starting_structure": "a calculated one from the Open Quantum Materials Database"}, "ground_state": {"method": "r²SCAN", "program": "our DFT code", "energy_above_hull_meV_per_atom": 17, "magnetic_order": "none"}, "notes_on_the_results": {"notes": ["The highest energy at which K 3p holds most of the states is −13.43 eV, and the next band begins 2.50 eV above that."]}, "run_times": {"this_property": ["Our DFT code, r²SCAN single point with density of states (6 atoms, 320 k-points, 2,560-point k-mesh for the density of states): 65 s on 16 vCPUs (Intel Xeon)."]}}